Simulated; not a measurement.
{"formula": "NaClO4", "space_group": "Pnma", "property": "orbital make-up of the electronic states", "method": {"name": "r²SCAN, with Löwdin's projections of the states", "program": "our DFT code", "known_error": "In our tests on 61 crystals, our DFT code and VASP agreed within 0.05 eV on a centre and 1 point on a share nine times in ten, but another choice of orbitals often changes a share by 10 to 60% of itself, and typically moves a centre by 0.1 eV, or by 0.3 for an early metal's d and 0.7 for a metal's p."}, "notes": ["Our DFT code projects the states on free atoms' orbitals, made orthogonal by Löwdin's method, and our own script averages over energy, so counts and shares are approximate.", "A shell's centre is the mean energy of the middle 80% of its filled states, over all its element's atoms, and its marks are the means around their 10% and 90% points. Its count includes its share of the bonds, so a formally empty shell has one too.", "What a shell has below the lowest energy that is counted, as in the 2s bands of N, O and F, is left out, so its count can be short.", "Energies are from the valence-band top, and states are counted down to −12 eV. A shell may have gaps between its marks, so its centre is a mean and needn't be a level. Weight in a distant band can pull a mark far out, and the centre too.", "The shares of the highest filled and the lowest empty state are means over any states that are degenerate with them. Those within 0.3 eV can differ, since a flatter band nearby can outweigh that state.", "The remaining notes are on the crystal's structure and ground state.", "A real form can lie above another if it is made at high pressure or temperature. DFT can also misrank two forms, as r²SCAN puts rutile above anatase, and hcp Co above bcc.", "The gap in r²SCAN is typically 20 to 30% too narrow, by our tests."], "caution": "Some of these results are doubtful; see the notes after them.", "values": {"filled_shells": {"Cl 3p": {"electrons_per_atom": 1.4, "centre_eV": -7.24, "lower_mark_eV": -7.5, "upper_mark_eV": -5.8}, "O 2p": {"electrons_per_atom": 4.7, "centre_eV": -2.72, "lower_mark_eV": -7.4, "upper_mark_eV": -0.2}}, "shares_within_0.3_eV_of_the_valence_band_top_percent": {"O 2p": 99, "the rest": 1}, "shares_within_0.3_eV_of_the_conduction_band_bottom_percent": {"O 2p": 19, "the rest": 81}, "shares_of_the_highest_filled_state_percent": {"O 2p": 99, "the rest": 1}, "shares_of_the_lowest_empty_state_percent": {"O 2p": 17, "the rest": 83}}, "structure": {"cell": {"a": 7.759, "b": 5.467, "c": 7.193}, "sites": [["Na", "4c", 0.2064, 0.25, 0.2074], ["Cl", "4c", 0.0448, 0.25, 0.6765], ["O", "4c", 0.1945, 0.25, 0.5567], ["O", "4c", 0.3888, 0.25, 0.9319], ["O", "8d", 0.0486, 0.0329, 0.7931]], "relaxed_in": "r²SCAN", "starting_structure": "a calculated one from the Materials Project"}, "ground_state": {"method": "r²SCAN", "program": "our DFT code", "energy_above_hull_meV_per_atom": 83, "magnetic_order": "none"}, "notes_on_the_results": {"notes": ["The rest of the states lies in shells that aren't named, such as most elements' outer s, or in no orbital, as between the atoms. At the conduction-band bottom it is so large that the named shells are a poor description. Most metals' empty p shells aren't projected on, so their neighbours' counts and shares take in part of that weight.", "The remaining notes are on the crystal's structure and ground state.", "Another structure of this formula, a measured one (COD 8103733) in space group Cmcm, lies 17 meV per atom below the crystal."]}, "run_times": {"this_property": ["Our DFT code, r²SCAN single point with density of states (24 atoms, 80 k-points, 560-point k-mesh for the density of states): 21 s on 16 vCPUs (AMD EPYC)."]}}